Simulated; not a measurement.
{"formula": "Zr3TaC4", "space_group": "Cmmm", "property": "Bader charges", "method": {"name": "r²SCAN, with Bader's analysis of the density", "program": "our DFT code", "known_error": "In our tests on over 100 crystals, our DFT code's and VASP's mean charges of an element differed by 0.01 e in the median, and by about 0.3 e at most, in perchlorates, where our DFT code's match a calculation with all the electrons."}, "notes": ["A Bader charge is not an oxidation state: in a salt it's usually smaller, and in an alloy it also counts how the atoms share the space.", "Our own script averages the atoms' charges, and gives any maximum of the density on a bond between two like atoms of a non-metal or metalloid to those atoms.", "Electrons between the atoms, as in an electride, count as an atom's unless the density has a maximum there.", "The values leave out spin–orbit coupling."], "values": {"mean_charges_e": {"Zr": 1.99, "Ta": 2.05, "C": -2.01}, "mean_basin_volumes_Å3": {"Zr": 11.3, "Ta": 11.4, "C": 13.7}}, "structure": {"cell": {"a": 6.575, "b": 9.274, "c": 3.28}, "sites": [["Zr", "2a", 0, 0, 0], ["Zr", "4f", 0.25, 0.25, 0.5], ["Ta", "2b", 0.5, 0, 0], ["C", "4h", 0.2601, 0, 0.5], ["C", "4i", 0, 0.2557, 0]], "relaxed_in": "r²SCAN", "starting_structure": "a calculated one from the Alexandria database"}, "ground_state": {"method": "r²SCAN", "program": "our DFT code", "energy_above_hull_meV_per_atom": 1, "magnetic_order": "none"}, "run_times": {"this_property": ["Our DFT code, r²SCAN single point with Bader charges (8 atoms, 864 k-points): 22 s on 4 vCPUs (AMD EPYC)."]}}